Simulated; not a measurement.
{"formula": "MnH10C8O12", "space_group": "P-1", "property": "Bader charges", "method": {"name": "r²SCAN+U+rVV10 (U = 1.7 eV on Mn), with Bader's analysis of the density", "program": "our DFT code", "known_error": "In our tests on over 100 crystals, our DFT code's and VASP's mean charges of an element differed by 0.01 e in the median, and by about 0.3 e at most, in perchlorates, where our DFT code's match a calculation with all the electrons."}, "notes": ["Sites are numbered by element in the order of the structure's list, and are given only where an element's atoms differ by 0.05 e or more.", "A Bader charge is not an oxidation state: in a salt it's usually smaller, and in an alloy it also counts how the atoms share the space.", "Our own script averages the atoms' charges, and gives any maximum of the density on a bond between two like atoms of a non-metal or metalloid to those atoms.", "The remaining notes are on the crystal's structure and ground state.", "In our tests on oxides of divalent Mn or Ni, the gap in r²SCAN with a U was mostly too narrow, by up to 1.8 eV.", "r²SCAN+U+rVV10 can choose the wrong magnetic order, or give one to a crystal that really has none."], "caution": "The crystal's structure or ground state is in some doubt; see the notes after the results.", "values": {"mean_charges_e": {"Mn": 1.64, "H": 0.65, "C": 0.88, "O": -1.27}, "charges_of_unlike_sites_e": {"C1": 0.94, "C2": 0.86, "C3": 0.78, "C4": 0.96, "O1": -1.25, "O2": -1.28, "O3": -1.25, "O4": -1.23, "O5": -1.29, "O6": -1.29}, "mean_basin_volumes_Å3": {"Mn": 10.0, "H": 1.5, "C": 7.3, "O": 16.5}}, "structure": {"cell": {"a": 5.072, "b": 7.317, "c": 8.834, "alpha": 65.34, "beta": 76.58, "gamma": 75.24}, "sites": [["Mn", "1a", 0, 0, 0], ["H", "1b", 0, 0, 0.5], ["H", "1g", 0, 0.5, 0.5], ["H", "2i", 0.088, 0.3886, 0.8602], ["H", "2i", 0.1834, 0.2996, 0.0369], ["H", "2i", 0.2402, 0.823, 0.2842], ["H", "2i", 0.4692, 0.7747, 0.1441], ["C", "2i", 0.3285, 0.3148, 0.2833], ["C", "2i", 0.3692, 0.3325, 0.4359], ["C", "2i", 0.3654, 0.7984, 0.5661], ["C", "2i", 0.4, 0.822, 0.7159], ["O", "2i", 0.1421, 0.3764, 0.1953], ["O", "2i", 0.1934, 0.2664, 0.9373], ["O", "2i", 0.1828, 0.8744, 0.4678], ["O", "2i", 0.2276, 0.4157, 0.5356], ["O", "2i", 0.2698, 0.9246, 0.7995], ["O", "2i", 0.2689, 0.7992, 0.1801]], "relaxed_in": "r²SCAN+U+rVV10 (U = 1.7 eV on Mn)", "starting_structure": "a measured one from the Crystallography Open Database"}, "ground_state": {"method": "r²SCAN+U+rVV10", "program": "our DFT code", "energy_above_hull_meV_per_atom": 197, "magnetic_order": "ferromagnetic", "kind_of_order_is_decided_in_this_method": false}, "notes_on_the_results": {"notes": ["The remaining notes are on the crystal's structure and ground state.", "Its volume ends 6% smaller than in the measured structure from which it began. The calculation leaves out thermal and zero-point expansion.", "The magnetic order is undecided, since the lowest states are too close to rank with confidence.", "The gap depends on the order: in r²SCAN+U+rVV10 and on the same k-points, another state, with opposed spins and no net moment, has a gap that is 0.07 eV wider."]}, "run_times": {"this_property": ["Our DFT code, r²SCAN+U+rVV10 single point with Bader charges (31 atoms, 160 k-points, spin-polarised): 73 s on 16 vCPUs (AMD EPYC)."]}}